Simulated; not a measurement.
{"formula": "Cu2FeGaO4", "space_group": "P-3m1", "property": "magnetocrystalline anisotropy and orbital moments", "method": {"name": "r²SCAN with spin–orbit coupling, in the projected form, by second variation", "program": "dft", "known_error": "On insulators with first-row d³ or high-spin d⁵ ions in our tests, it missed the measured anisotropy by up to 0.35 meV per magnetic atom. On eight of those in the DFT code, second variation missed by up to 0.13 meV, which was half of that crystal's measured value, and gave the wrong sign for one with a tiny anisotropy. r²SCAN has no unique form for spins that can tilt. On 60 random magnets with small cells, in the DFT code but with older PAW data and coarser k-meshes, the spin–orbit part in its multicollinear form, which we trust less, differed from the projected form's by a median of 21%, and had the other sign for 6. In the projected form, second variation came within 10% of self-consistent runs for 56 of the 58 of those that had both."}, "notes": ["These values belong to the calculated collinear order, which may well not be the real one, and another order would have others.", "None of the insulators with first-row d³ or high-spin d⁵ ions that we set against measurement had a measured anisotropy over 0.3 meV per magnetic atom. Where the calculated one was larger, PBE and r²SCAN have differed by as much as a factor of two or three.", "The anisotropy is for 0 K, and includes the dipolar energy. We haven't tested the orbital moments against measurements.", "An element's sites are numbered as they come in the structure.", "The remaining notes are on the crystal's structure and ground state.", "r²SCAN binds monovalent Cu in oxides too weakly against divalent Cu and the metal, by about 0.1 eV for each Cu atom in our test against measurement. So it makes Cu₂O unstable against CuO and Cu, though the real one is stable.", "In our tests on oxides, the gap in r²SCAN with a U missed measured ones by 0.5 eV on average, and was about as often too wide as too narrow.", "r²SCAN+U can choose the wrong magnetic order, or give one to a crystal that really has none."], "structure": {"cell": {"a": 3, "c": 11.439}, "sites": [["Cu", "2d", "1/3", "2/3", 0.2511], ["Fe", "1a", 0, 0, 0], ["Ga", "1b", 0, 0, 0.5], ["O", "2d", "1/3", "2/3", 0.0915], ["O", "2d", "1/3", "2/3", 0.4129]], "relaxed_in": "r²SCAN+U (U = 2.5 eV on Fe)", "starting_structure": "a calculated one from the Open Quantum Materials Database"}, "values": {"anisotropy_constant_MJ_per_m3": 0.39, "anisotropy_energy_meV_per_magnetic_atom": 0.22, "easy_axis": "[−0.13 −0.25 1]", "hard_axis": "[0.50 1 0.01]", "direction_is_clear_of_the_known_error": false, "orbital_moments_μB": {"spins along [−0.13 −0.25 1]": {"Fe": 0.024}, "spins along a": {"Fe": 0.017}}}, "ground_state": {"method": "r²SCAN+U", "program": "dft", "energy_above_hull_meV_per_atom": 9, "magnetic_order": "antiferromagnetic"}, "notes_on_the_results": {"notes": ["In the calculated order, spins are opposed in 1/3 of the Fe–Fe pairs at 3.00 Å. The real crystal's pattern can be another.", "Spin–orbit coupling is added to the collinear state by second variation. In r²SCAN the spin moments within atomic spheres are Fe ±3.88; O1 ±0.28 and ±0.10 μB. This calculation leaves out the U, so its moments and gap differ from the ground state's. Without spin–orbit coupling, and on a rough k-mesh, the gap is about 0.6 eV.", "The easiest direction comes out as [−0.13 −0.25 1]. Spins along a cost 0.217 meV per magnetic atom more, and along [0.50 1 0.01], the hardest, 0.397. The barrier between the first two is K = 0.390 MJ/m³. In our tests on insulators semilocal functionals have missed by as much as this K, so which direction is easiest is in some doubt. The order has less symmetry than the crystal, and this is for the domain whose spins are reversed by the shortest step along [110] and kept by that along a.", "In meV per magnetic atom, the energy along a less that along [−0.13 −0.25 1] is made of +0.341 from spin–orbit coupling in second variation and −0.124 from the dipolar fields between the atoms (without a sample's shape). Half the change in each element's spin–orbit energy is Cu +0.128, Fe +0.193, Ga +0.000, O +0.021. That splits what two elements cause together equally between them, and would add up to the first part if second order were exact.", "Orbital moments are means over a site's atoms, projected on orthogonalised (Löwdin) atomic orbitals, in second variation, and positive where parallel to the atom's spin.", "The dipolar part is summed over the spin density of the run without spin–orbit coupling. It leaves out each atom's field on itself, taking an atom to be all the points that lie nearest to it. With touching spheres as the atoms, it would be −0.117 meV per magnetic atom, in place of −0.124.", "In its projected form, r²SCAN sees the spin density only along the direction that is being tested, so a tilt of the spins away from that direction has no exchange field.", "The finest k-mesh has 560 points, with a smearing of 0.05 eV. The directions are compared by their free energies at that smearing. The PAW data and the cutoff, of 594 eV, are the defaults of the DFT code."]}, "run_times": {"this_property": ["r²SCAN single point (32 atoms, 70 k-points, spin-polarised): 38 s on 8 vCPUs (Intel Xeon).", "NumPy and SciPy, dipolar sum over the spin density: 16 s on 8 vCPUs (Intel Xeon).", "r²SCAN single point with force-theorem magnetic anisotropy, continued from the converged state, 2 runs (32 atoms, 70 k-points, spin-polarised): 2.7 min and 9.6 min (560-point k-mesh for the non-self-consistent bands) on 8 vCPUs (Intel Xeon).", "Together these used 1.8 vCPU-hours."]}}